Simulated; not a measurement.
{"formula": "GeSb2Te4", "space_group": "R3m", "property": "electric field gradients and quadrupole couplings", "method": {"name": "r²SCAN+rVV10", "program": "dft", "known_error": "These runs use's own PAW data, which differ from the ground state's."}, "notes": ["The gradients are for atoms at rest. Vzz is the tensor's principal value of largest size. A coupling is the size of eQVzz/h, for the isotope's tabulated quadrupole moment Q (Stone, IAEA, INDC(NDS)-0833, 2021). A site's number counts its element's sites in the structure's order.", "Spin–orbit coupling is left out, which can move the gradients at and beside Sb and Te. In our tests it moved some heavy elements' by next to nothing, and Bi's in Bi₂Se₃ by over half.", "The remaining notes are on the crystal's structure and ground state.", "Without spin–orbit coupling, a narrow gap in r²SCAN+rVV10 of a compound of Sb, Te, Hg or Tl can be too wide as well as too narrow.", "With spin–orbit coupling a gap in r²SCAN+rVV10 is usually too narrow, so it needn't be nearer the real one than the gap without."], "caution": "The crystal's structure or ground state is in some doubt; see the notes after the results.", "structure": {"cell": {"a": 4.223, "c": 42.779}, "sites": [["Ge", "3a", 0, 0, 0], ["Sb", "3a", 0, 0, 0.2422], ["Sb", "3a", 0, 0, 0.4816], ["Te", "3a", 0, 0, 0.1081], ["Te", "3a", 0, 0, 0.3663], ["Te", "3a", 0, 0, 0.6164], ["Te", "3a", 0, 0, 0.8624]], "relaxed_in": "r²SCAN+rVV10", "starting_structure": "a calculated one from the Materials Project"}, "values": {"sites": {"Ge": {"Vzz_1e21_V_per_m2": -2.15, "asymmetry": 0.0, "isotope": "73Ge", "quadrupole_coupling_size_MHz": 10.2, "highest_NQR_line_MHz": 1.7}, "Sb1": {"Vzz_1e21_V_per_m2": 2.73, "asymmetry": 0.0, "Vzz_axis": "along c", "isotope": "121Sb", "quadrupole_coupling_size_MHz": 35.9, "highest_NQR_line_MHz": 10.8}, "Sb2": {"Vzz_1e21_V_per_m2": 0.28, "asymmetry": 0.0, "Vzz_axis": "along c", "isotope": "121Sb", "quadrupole_coupling_size_MHz": 3.63, "highest_NQR_line_MHz": 1.09}, "Te1": {"Vzz_1e21_V_per_m2": -2.7, "asymmetry": 0.0}, "Te2": {"Vzz_1e21_V_per_m2": -14.9, "asymmetry": 0.0}, "Te3": {"Vzz_1e21_V_per_m2": 1.09, "asymmetry": 0.0}, "Te4": {"Vzz_1e21_V_per_m2": 14.7, "asymmetry": 0.0}}}, "ground_state": {"method": "r²SCAN+rVV10", "program": "dft", "energy_above_hull_meV_per_atom": 17, "magnetic_order": "none"}, "notes_on_the_results": {"notes": ["By Löwdin's projections in the DFT code, Sb1's p orbital along the axis of Vzz holds 0.92 electrons, and the two across it 0.94 each on average; Sb2's p orbital along the axis of Vzz holds 0.92 electrons, and the two across it 0.93 each on average. These counts move charge from anions to cations, so they compare only between sites with like neighbours, and to about 0.03 electron. In our tests an imbalance of under 0.2 electron followed the gradient poorly.", "The remaining notes are on the crystal's structure and ground state.", "The crystal's relaxation moved far from the starting structure.", "Another structure of this formula, one from Alexandria in space group R-3m, lies 9 meV per atom below the crystal."]}, "run_times": {"this_property": ["r²SCAN+rVV10 single point with electric field gradients (7 atoms, 2,000 k-points): 60 s on 4 vCPUs (Intel Xeon).", "r²SCAN+rVV10 single point with electric field gradients on a coarser k-mesh as a check (7 atoms, 1,024 k-points): 49 s on 4 vCPUs (Intel Xeon).", "r²SCAN+rVV10 single point (7 atoms, 196 k-points): 15 s on 4 vCPUs (AMD EPYC).", "Together these used 8.3 vCPU-minutes."]}}